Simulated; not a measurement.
{"formula": "Mg3ZnO4", "space_group": "P4/mmm", "property": "point defect", "of": {"defect": "interstitial O"}, "method": {"name": "r²SCAN supercell at one k-point, searched from several starting structures in PBEsol, corrected for its size, and set against HSE06's band edges", "program": "VASP 6.6.1, with our DFT code for the band edges and the permittivity, and pydefect 0.10.1 for the correction", "known_error": "This sort of defect wasn't checked systematically, but donors' levels deeper than 0.1 eV were 0.4 eV from measured ones on average, and anion vacancies' 0.6 eV; formation energies were 0.5 eV off for Schottky and Frenkel pairs, nearly all in halides, and a like calculation of neutral oxygen vacancies was 0.8 eV off."}, "notes": ["Charges from 0 to −2 were calculated, in a supercell of 96 atoms whose images lie 10.3 Å apart. There, at one mean-value k-point, away from Γ, VASP relaxed nine defect structures with PBEsol, and then, with r²SCAN, the best at each charge that the defect held. A relaxation stops, often at its first step in the second functional, once it is predicted to gain under 4 meV more in the first or 8 meV in the second, and that gain is counted. One that runs out of steps may have up to 50 meV left. The size correction (after Kumagai and Oba) uses a static permittivity of 11.9 to 12.4 by axis.", "O₂ is taken as no richer than at 1000 K and 1 bar, and all else is at 0 K.", "The remaining notes are on the crystal's structure and ground state.", "The gap in r²SCAN is typically 20 to 30% too narrow, by our tests."], "caution": "Some of these results are doubtful; see the notes after them.", "structure": {"cell": {"a": 2.987, "c": 8.439}, "sites": [["Mg", "1a", 0, 0, 0], ["Mg", "2h", 0.5, 0.5, 0.2505], ["Zn", "1b", 0, 0, 0.5], ["O", "1c", 0.5, 0.5, 0], ["O", "1d", 0.5, 0.5, 0.5], ["O", "2g", 0, 0, 0.2476]], "relaxed_in": "r²SCAN", "starting_structure": "a calculated one from the Alexandria database"}, "values": {"host_band_gap_eV": 4.52, "stable_charges": [0, -2], "further_charges_may_be_stable": true, "transition_levels": [{"charges": "0/-2", "above_valence_band_eV": 3.66, "below_conduction_band_eV": 0.87}], "formation_energy_with_fermi_level_at_valence_band_top_eV": {"0": 3.54, "-1": 7.3, "-2": 10.86}, "formation_energy_with_fermi_level_in_mid_gap_eV": 3.54, "growth_for_these_energies": {"favours_the_defect": "most", "chemical_potentials_from_elements_at_0_K_eV": {"O": -1.1}, "in_equilibrium_with": ["the phases into which the crystal would decompose, in its place", "O₂ gas at 1000 K and 1 bar"]}, "opposite_growth": {"chemical_potentials_from_elements_at_0_K_eV": {"O": -3.27}, "in_equilibrium_with": ["the phases into which the crystal would decompose, in its place", "elemental Zn", "solid ZnO from the Materials Project"], "adds_to_formation_energy_eV": 2.17}, "capture_of_a_carrier": {"charge_before": -2, "captures": "hole", "zero_phonon_line_eV": 3.56, "relaxation_energy_eV": 1.72, "mean_phonon_energy_meV": 31, "huang_rhys_factor": 55.9, "classical_barrier_to_nonradiative_capture_eV": 0.49, "emission_peak_if_radiative_eV": 1.84, "emission_width_at_300_K_eV": 0.74}}, "ground_state": {"method": "r²SCAN", "program": "our DFT code", "energy_above_hull_meV_per_atom": 24, "magnetic_order": "none"}, "notes_on_the_results": {"notes": ["Aligned by the mean electrostatic potential, HSE06's valence-band top lies 1.00 eV below r²SCAN's, and its conduction-band bottom 0.18 eV above r²SCAN's, whose gap is 3.35 eV with the supercell's settings. Unless it is said below, a deep level stays put while those edges move, so its depth changes by that edge's shift.", "The level (0/−2) takes more than one electron at once, but there the charge −1 lies 0.10 eV higher, so near that a negative U isn't shown.", "At a charge of −2, it has 2 Zn at 1.82 Å and 2 Mg at 1.88 Å. At a charge of 0, it has 1 O at 1.44 Å, and one O atom has moved 0.7 Å away from it.", "These energies put the crystal 24 meV per atom above its competing phases of other formulas, which is within the functional's error, so it is taken as level with them, which narrows the chemical potentials' range or fixes them. From its element at 0 K, whatever else that would form, it costs 1.10 eV less.", "At a charge of −2 the defect can capture a hole from the valence-band top, which frees 3.56 eV. The atoms then move, by 4.4 amu^½ Å in mass-weighted distance, and give 1.72 eV to phonons, so the emission peaks at 1.84 eV. Of that relaxation, 0.49 eV is the correction for the cell's size, mostly for the ions' polarisation beyond it. The motion and its forces are only those within the cell. By the forces that set off that motion, the phonons' mean energy is 31 meV, and so the Huang–Rhys factor is 56. That makes the band 0.54 eV wide at half its height in the cold, and 0.74 eV at 300 K. The two states' parabolas cross 0.49 eV up, which is the classical barrier to capture without light. Any error in HSE06's gap passes into these energies. This capture is at the level (−1/−2), 3.56 eV above the valence-band top and 0.96 eV below the conduction-band bottom. That isn't among the levels above, since the state at a charge of −1 misses being stable by 0.10 eV where it comes nearest. In that state, with one unpaired electron and 88% of the atoms' spin on two O, it has 2 Zn at 1.86 Å, 1 Mg at 1.89 Å and 1 O at 1.91 Å, and one O atom has moved 0.9 Å away from it. Stiff modes rule the phonons' mean energy, so the Huang–Rhys factor is a lower bound. The hole is taken from its band's edge, though by this method it first traps itself in this crystal, by perhaps 0.16 eV, which would lower the zero-phonon line by as much. In our tests in GaN, this method's emission peaks were 0.15 to 0.9 eV too low.", "No run was made at a positive charge, since the search stops where PBEsol shows no level of the defect's own for more holes, so such a state isn't ruled out.", "Each charge's spin was chosen at a k-point that splits degenerate levels, and in PBEsol unless another came close there, so a higher one may be the true one. Only its likeliest places were calculated, so a lower one may have been missed. Only the nearest neighbours are listed, so longer bonds may be left out. HSE06 often makes so wide a gap too narrow, by a few tenths of an eV or, in the widest, by over 2 eV, so levels may lie further from one edge or both than is given, and one just inside the true gap may be missed. The edges' error also passes into the formation energies of charged states, and of those with a shallow or localised carrier.", "Another form of this crystal is 2 meV per atom lower, so this one may be unstable to a distortion that this supercell can't hold."]}, "run_times": {"this_property": ["Our DFT code, r²SCAN single point (8 atoms, 128 k-points): 5 s on 4 vCPUs (AMD EPYC).", "Our DFT code, HSE06 single point with band energies (8 atoms, 147 k-points, bands at 3 k-points): 23 s on 16 vCPUs (AMD EPYC).", "Our DFT code, r²SCAN single point with band energies (8 atoms, 288 k-points, bands at 4 k-points): 7 s on 4 vCPUs (AMD EPYC).", "Our DFT code, r²SCAN DFPT Γ-point phonons, permittivity and Born charges with their ground state (8 atoms, 128 k-points, further k-points of its own for the field's response): 21 s on 4 vCPUs (AMD EPYC).", "pydefect, finite-size charge corrections, 8 runs: 2 to 3 s each on 4 vCPUs, summing to 20 s.", "Its runs, timed or not, include those on the perfect crystal, and any on an element, but not those behind its hull of competing phases."]}}